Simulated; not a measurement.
{"formula": "KCuTcCl6", "space_group": "P-31c", "property": "band gap", "method": {"name": "HSE06, without phonons or spin–orbit coupling", "program": "dft", "known_error": "In our one test on a magnet of a 4d or 5d metal HSE06's gap was about 2 eV wider than the measured one, and in 44 magnetic insulators of 3d metals it missed by 0.7 eV on average."}, "notes": ["Whether the gap is direct is judged in the zone of the magnetic cell, which is twice as large as the crystal's primitive cell and folds its bands.", "The remaining notes are on the crystal's structure and ground state.", "r²SCAN binds monovalent Cu in halides too weakly against divalent Cu and the metal, by 0.3 to 0.5 eV for each Cu atom in our tests against measurement. So it makes the real CuCl, CuBr and CuI unstable, and halides with less Cu too stable.", "r²SCAN+rVV10 can choose the wrong magnetic order, or give one to a crystal that really has none."], "caution": "The crystal's structure or ground state is in some doubt; see the notes after the results.", "values": {"band_gap_eV": 1.33, "gap_type": "direct", "least_direct_gap_eV": 1.33}, "structure": {"cell": {"a": 6.317, "c": 13.496}, "sites": [["K", "2b", 0, 0, 0], ["Cu", "2c", "1/3", "2/3", 0.25], ["Tc", "2d", "2/3", "1/3", 0.25], ["Cl", "12i", 0.0143, 0.3724, 0.6497]], "relaxed_in": "r²SCAN+rVV10", "starting_structure": "a calculated one from the Alexandria database"}, "ground_state": {"method": "r²SCAN+rVV10", "program": "dft", "energy_above_hull_meV_per_atom": 60, "band_gap_eV": 0.34, "magnetic_order": "antiferromagnetic"}, "notes_on_the_results": {"notes": ["The remaining notes are on the crystal's structure and ground state.", "In its magnetic order, a distortion strains the crystal by up to 1.3% and shifts atoms by up to 0.08 Å, which is averaged out in the structure that is given."]}, "run_times": {"this_property": ["HSE06 single point with band energies (36 atoms, 6 k-points, bands at 6 k-points, spin-polarised): 88 s on 32 vCPUs (Intel Xeon)."]}}